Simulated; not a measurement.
{"formula": "La3RuPd", "space_group": "P-1", "property": "electric field gradients and quadrupole couplings", "method": {"name": "r²SCAN", "program": "our DFT code", "known_error": "In our tests on 74 crystals, 83 quadrupole couplings of various elements lay typically 10% from the measured ones, and within 25% four times in five, though small ones can be far off."}, "notes": ["The gradients are for atoms at rest. Vzz is the tensor's principal value of largest size. A coupling is the size of eQVzz/h, for the isotope's tabulated quadrupole moment Q (Stone, IAEA, INDC(NDS)-0833, 2021). A site's number counts its element's sites in the structure's order.", "The gradient at Pd is what is left of large parts that cancel. In our repeats of gradients over 0.3 × 10²¹ V/m² that passed our other checks, our DFT code's and VASP's sizes differed by over a quarter at 3 of 36 sites of Pd and 12 of 55 of Pt."], "caution": "Some of these results are doubtful; see the notes after them.", "structure": {"cell": {"a": 6.549, "b": 6.516, "c": 7.657, "alpha": 78.21, "beta": 89.5, "gamma": 63.93}, "sites": [["La", "2i", 0.071, 0.1529, 0.1544], ["La", "2i", 0.262, 0.1918, 0.6657], ["La", "2i", 0.4226, 0.4888, 0.23], ["Ru", "2i", 0.3821, 0.8819, 0.9621], ["Pd", "2i", 0.1781, 0.7744, 0.5003]], "relaxed_in": "r²SCAN", "starting_structure": "a calculated one from the Alexandria database"}, "values": {"sites": {"La1": {"Vzz_1e21_V_per_m2": 7.89, "asymmetry": 0.85, "Vzz_axis": "at 38° to its shortest bond (to Ru)", "isotope": "139La", "quadrupole_coupling_size_MHz": 39.3, "highest_NQR_line_MHz": 7.76}, "La2": {"Vzz_1e21_V_per_m2": 9.87, "asymmetry": 0.71, "Vzz_axis": "at 22° to its shortest bond (to Ru)", "isotope": "139La", "quadrupole_coupling_size_MHz": 49.2, "highest_NQR_line_MHz": 9.97}, "La3": {"Vzz_1e21_V_per_m2": 8.36, "asymmetry": 0.49, "Vzz_axis": "at 45° to its shortest bond (to Ru)", "isotope": "139La", "quadrupole_coupling_size_MHz": 41.6, "highest_NQR_line_MHz": 8.7}, "Ru": {"Vzz_1e21_V_per_m2": -18.9, "asymmetry": 0.25, "isotope": "101Ru", "quadrupole_coupling_size_MHz": 210, "highest_NQR_line_MHz": 62.3}, "Pd": {"Vzz_1e21_V_per_m2": 9.13, "asymmetry": 0.8, "isotope": "105Pd", "quadrupole_coupling_size_MHz": 146, "highest_NQR_line_MHz": 39.8}}}, "ground_state": {"method": "r²SCAN", "program": "our DFT code", "energy_above_hull_meV_per_atom": 52, "magnetic_order": "none"}, "notes_on_the_results": {"notes": ["At Ru and Pd, a coarser mesh of k-points may change the gradient by up to a quarter, or by 0.04 × 10²¹ V/m² where it is small.", "Where the asymmetry is near 1, Vzz's sign and axis say little."]}, "run_times": {"this_property": ["Our DFT code, r²SCAN single point with electric field gradients, 2 runs (10 atoms): 76 s (693 k-points) and 2.3 min (1,512 k-points) on 16 vCPUs (Intel Xeon)."]}}